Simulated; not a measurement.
{"formula": "ZrOsP", "space_group": "Pnma", "property": "relaxed structure and formation energy", "method": {"name": "r²SCAN", "program": "our DFT code", "known_error": "On compounds other than oxides and halides in our tests, it missed measured formation enthalpies by 0.06 eV per atom and volumes by 1.6% on average. Its competing phases and elements may have used any of our builds. Put on one zero, their energies agreed within 0.13 meV per atom in nine of ten, but about one magnetic run in fifty ended in another state."}, "notes": ["A learned potential took the relaxation's first steps, and DFT finished it. No distortion of lower symmetry was looked for, except any that an order of spins or orbitals brings, so the crystal may be unstable against one.", "The values with spin–orbit coupling rest on a further run, with no atom moved. All the others leave it out. In our tests on six compounds, our DFT code and VASP differed by 0.01 eV per atom on average in the coupling's effect on the formation energy.", "The hull is built from a list of measured and predicted phases of these elements, in the same method. Most of those were relaxed by a learned potential and then loosely by DFT, which in a few left the potential's cell as it was.", "In our tests the cohesive energies of 22 transition metals missed by 0.4 eV per atom on average, and a compound carries its elements' errors in proportion.", "The states at the Fermi level are averaged over about 0.1 eV.", "The formation energy is relative to ω-Zr (lower in r²SCAN than its usual form), hcp Os and black P (measured enthalpies usually start from red P or else from white P, which lies higher)."], "values": {"formation_energy_eV_per_atom": -1.028, "energy_above_hull_meV_per_atom": 11, "cohesive_energy_eV_per_atom": 6.76, "band_gap_eV": 0.0, "states_at_fermi_level_per_eV_per_atom": 0.53, "unenhanced_sommerfeld_coefficient_mJ_per_K2_per_mol_of_atoms": 1.25, "density_g_per_cm3": 11.25, "volume_Å3_per_atom": 15.37, "magnetic_order": "none", "formation_energy_with_spin_orbit_eV_per_atom": -1.016, "band_gap_with_spin_orbit_eV": 0.0, "states_at_fermi_level_with_spin_orbit_per_eV_per_atom": 0.54, "dimensions_of_bonding": 3, "is_polar": false, "nearest_neighbours_Å": {"Os–P": 2.41, "Zr–P": 2.76}, "neighbours": {"Zr": "5 P (3 at 2.76 and 2 at 2.77 Å), 6 Os at 2.92 to 3.01 Å and 4 Zr (2 at 3.27 and 2 at 3.39 Å) [1 more P at 3.59 Å]", "Os": "4 P (2 at 2.41, 1 at 2.45 and 1 at 2.46 Å), 2 Os at 2.91 Å and 6 Zr at 2.92 to 3.01 Å [OsP₄ tetrahedron, angles 99 to 117°]", "P": "4 Os (2 at 2.41, 1 at 2.45 and 1 at 2.46 Å) and 5 Zr (3 at 2.76 and 2 at 2.77 Å)"}, "lowest_mixture_of_other_formulas": [{"formula": "ZrP", "space_group": "P6_3/mmc", "share_of_atoms": 0.667, "formation_energy_eV_per_atom": -1.557, "structure_is_from": "the Materials Project"}, {"formula": "Os", "share_of_atoms": 0.333}], "energy_above_that_mixture_meV_per_atom": 11}, "measured": ["Measured on OsPZr (C22 (Fe2P type), P-62m): band gap 0 eV (a metal, no gap).", "Measured on OsZrP (phase not stated): band gap 0 eV (a metal, no gap)."], "structure": {"cell": {"a": 6.457, "b": 3.913, "c": 7.3}, "sites": [["Zr", "4c", 0.0195, 0.25, 0.1789], ["Os", "4c", 0.1522, 0.25, 0.561], ["P", "4c", 0.2781, 0.25, 0.8777]], "relaxed_in": "r²SCAN", "before_relaxation": {"source": "a calculated one from the Materials Project", "space_group": "Pnma", "cell": {"a": 6.458, "b": 3.916, "c": 7.299}, "sites": [["Zr", "4c", 0.0198, 0.25, 0.1788], ["Os", "4c", 0.153, 0.25, 0.561], ["P", "4c", 0.2781, 0.25, 0.8775]]}}, "notes_on_the_results": {"notes": ["Through its 5 P, Zr shares edges with 6 Zr and 6 Os, and corners with 8 Zr (Zr–P–Zr 135 to 138°) and 8 Os. Through its 4 P, Os shares edges with 6 Zr and 2 Os, and corners with 8 Zr and 8 Os (Os–P–Os 108 to 126°).", "An estimate puts this formula's other structure higher. It rests on a stored DFT result in VASP's r²SCAN, shifted by a fit to the scale of our DFT code's r²SCAN. Only the shift depends on a structure that a learned potential relaxed. The nearest is in space group P-62m, and is estimated to lie about 20 meV per atom higher.", "The relaxed crystal is itself among the listed phases, one from the Materials Project, and the Materials Project or the COD lists a sample in its space group.", "No lower state came from starting with parallel or opposed spins."]}, "run_times": {"relaxation_and_ground_state": ["Our DFT code, r²SCAN single point, 9 runs (12 atoms): from 8 s (192 k-points, light settings) to 57 s (200 k-points, spin-polarised, light settings) on 4 vCPUs, summing to 3.7 min.", "Our DFT code, r²SCAN single point, 3 runs (spin-polarised, light settings): from 12 s (12 atoms, 200 k-points) to 20 s (24 atoms, 96 k-points) on 16 vCPUs (AMD EPYC), summing to 50 s.", "Our DFT code, r²SCAN relaxation (12 atoms, 224 k-points, 6 steps): 14 s on 16 vCPUs (AMD EPYC).", "Our DFT code, r²SCAN single point with band energies (12 atoms, 240 k-points, bands at 220 k-points): 15 s on 16 vCPUs (AMD EPYC).", "Our DFT code, r²SCAN single point with density of states (12 atoms, 108 k-points, 864-point k-mesh for the density of states): 8 s on 16 vCPUs (AMD EPYC).", "Our DFT code, r²SCAN+SOC single point with density of states (12 atoms, 108 k-points, 864-point k-mesh for the density of states): 29 s on 16 vCPUs (AMD EPYC).", "Together these used 46 vCPU-minutes."]}}